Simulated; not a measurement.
{"formula": "GaP0.25As0.75", "space_group": "P6_3mc", "property": "random alloy", "of": {"alloy": "GaP1-xAsx", "x": 0.75}, "method": {"name": "r²SCAN on a special quasirandom cell of 112 atoms, at 0 K and without the entropy of mixing; the gap is HSE06's without spin–orbit coupling, self-consistent on one k-point, plus what a dense mesh adds in the end members, and with degenerate band edges averaged", "program": "The DFT code, and icet 4.0 for the arrangement", "known_error": "In our tests on 14 alloys of tetrahedral semiconductors, the gap (with spin–orbit coupling, where that was calculated) was on average 0.2 eV narrower than the measured one (mostly at low temperature); outside the nitrides the bowing was on average 0.1 eV off, and usually too small; and six alloys' interaction parameters lay on average 0.03 eV from those fitted to phase diagrams, usually above."}, "notes": ["A point with no name holds a band edge of an end member, and in the alloy may lie on a valley's slope.", "The distances are means over each shared site's 4 nearest atoms.", "Coordinates of k are in the reciprocal axes of the conventional cell."], "structure": {"cell": {"a": 3.955, "c": 6.523}, "sites": [["Ga", "2b", "1/3", "2/3", 0], [{"P": 0.25, "As": 0.75}, "2b", "1/3", "2/3", 0.3738]], "relaxed_in": "r²SCAN", "starting_structure": "one between the relaxed GaP and GaAs, both begun in the structure of GaP, which is a calculated one from the Open Quantum Materials Database"}, "values": {"band_gap_eV": 1.6, "band_gap_with_spin_orbit_eV": 1.51, "gap_type": "direct", "valence_top_at": "Γ", "conduction_bottom_at": "Γ", "gaps_to_the_conduction_edge_at_other_points_eV": {"near k = (0.45, 0, 0.33)": 1.84}, "end_members_gaps_in_this_structure_eV": {"GaP": 2.17, "GaAs": 1.35}, "mixing_energy_meV_per_atom": 4.5, "interaction_parameter_eV_per_shared_site": 0.048, "formation_energy_eV_per_atom": -0.456, "density_g_per_cm3": 5.02, "volume_Å3_per_atom": 22.09, "volume_above_vegards_law_percent": -0.1, "mean_nearest_neighbour_distances_Å": {"Ga–P": 2.38, "Ga–As": 2.45}}, "measured": ["Measured on Ga4As3P (alloy, F-43m): band gap 1.72 eV (film, photoluminescence)."], "ground_state": {"method": "r²SCAN", "program": "dft", "energy_above_hull_meV_per_atom": 15}, "notes_on_the_results": {"notes": ["The gap with spin–orbit coupling is HSE06's, less the 0.09 eV that the coupling takes from r²SCAN's gap in this cell.", "Among measured and predicted phases the hull is of GaAs (F-43m) and GaP (F-43m), and lies 11 meV per atom below the end members in this structure, from which the mixing energy is taken.", "The structure is the supercell's average, in GaP's symmetry, and the atoms lie up to 0.10 Å from its sites. A learned potential took the relaxation's first steps, and DFT finished it.", "The formation energy is relative to α-Ga, black As (not its usual form) and black P (measured enthalpies usually start from red P or else from white P, which lies higher)."]}, "run_times": {"this_property": ["r²SCAN single point, 2 runs (4 atoms): 3 s (600 k-points) and 4 s (144 k-points, spin-polarised) on 4 vCPUs.", "r²SCAN relaxation (4 atoms, 144 k-points, 4 steps): 3 s on 4 vCPUs (Intel Xeon 6975P-C).", "r²SCAN single point with band energies, 3 runs (4 atoms, 144 k-points): from 8 s (bands at 88 k-points) to 8 s (bands at 15 k-points) on 4 vCPUs, summing to 24 s.", "The learned potential PET-MAD, first guess at the structure, which DFT may not use (4 atoms): 12 s on 4 vCPUs (AMD EPYC).", "r²SCAN single point, 4 runs (4 atoms): from 7 s (144 k-points, spin-polarised) to 15 s (224 k-points) on 4 vCPUs (Intel Xeon), summing to 39 s.", "r²SCAN relaxation (4 atoms, 320 k-points, 4 steps): 7 s on 4 vCPUs (Intel Xeon).", "r²SCAN relaxation (112 atoms, 2×2×2 k-mesh, 5 steps): 3.8 min on 16 vCPUs (Intel Xeon).", "r²SCAN single point with band energies, 4 runs (4 atoms): from 4 s (28 k-points, bands at 3 k-points) to 7 s (320 k-points, bands at 128 k-points) on 4 vCPUs (Intel Xeon), summing to 22 s.", "r²SCAN single point with band energies (112 atoms, 1 k-point, bands at 7 k-points): 2.4 min on 16 vCPUs (Intel Xeon).", "The learned potential PET-MAD, relaxations of the shaken end members, with the choice of their supercell (112 atoms): 56 s on 4 vCPUs (AMD EPYC).", "HSE06 single point with band energies, 4 runs (4 atoms, bands at 3 k-points): from 8 s (28 k-points) to 34 s (196 k-points) on 16 vCPUs, summing to 80 s.", "icet and the learned potential PET-MAD, search for a special quasirandom structure, and its relaxation to start DFT from (112 atoms): 22 s on 4 vCPUs (AMD EPYC).", "r²SCAN+SOC single point with band energies, 2 runs (4 atoms, 28 k-points, bands at 3 k-points): 10 to 14 s each on 4 vCPUs (Intel Xeon).", "r²SCAN+SOC single point with band energies (112 atoms, 1 k-point, bands at 1 k-point): 4.0 min on 16 vCPUs (Intel Xeon).", "HSE06 single point with unfolded bands (112 atoms, 1 k-point, bands at 2 k-points): 36 min on 32 vCPUs (Intel Xeon).", "Together these used 23 vCPU-hours.", "Its runs, timed or not, include those on its pure end members."]}}